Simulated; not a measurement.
{"formula": "YFe2Al2C", "space_group": "P4/mmm", "property": "relaxed structure and formation energy", "method": {"name": "r²SCAN", "program": "dft", "known_error": "On magnetic metals in our tests, it missed measured formation enthalpies by 0.08 eV per atom and volumes by 2% on average. Its competing phases and elements may have used any of our builds. Put on one zero, their energies agreed within 0.13 meV per atom in nine of ten, but about one magnetic run in fifty ended in another state."}, "notes": ["A learned potential took the relaxation's first steps, and DFT finished it. No distortion of lower symmetry was looked for, except any that an order of spins or orbitals brings, so the crystal may be unstable against one.", "The hull is built from a list of measured and predicted phases of these elements, in the same method. Most of those were relaxed by a learned potential and then loosely by DFT, which in a few left the potential's cell as it was.", "In our tests the cohesive energies of 22 transition metals missed by 0.4 eV per atom on average, and a compound carries its elements' errors in proportion.", "The states at the Fermi level are averaged over about 0.1 eV.", "Our list of phases has no other structure of this formula, so none was compared.", "r²SCAN puts the magnetic metals Cr, Fe and Co too low in energy beside many of their compounds, so one that has been made can seem unstable, most of all where that element is among its competing phases. In our tests, the formation energies of CoSb, Co₂P, Zr₂Co, HfCo₂, FeGe, FeSi and Cr₃Si lay about 0.1 to 0.2 eV per atom above measured ones, but those of Pt's alloys with Cr or Fe (CrPt₃, FePt, FePt₃ and Fe₃Pt) lay about as far below.", "r²SCAN can give a metal moments that are too large, or that the real one lacks, and can choose the wrong order."], "caution": "Some of these results are doubtful; see the notes after them.", "values": {"formation_energy_eV_per_atom": -0.231, "energy_above_hull_meV_per_atom": 141, "cohesive_energy_eV_per_atom": 4.94, "band_gap_eV": 0.0, "states_at_fermi_level_per_eV_per_atom": 0.4, "unenhanced_sommerfeld_coefficient_mJ_per_K2_per_mol_of_atoms": 0.94, "density_g_per_cm3": 5.21, "volume_Å3_per_atom": 14.17, "magnetic_order": "antiferromagnetic", "kind_of_order_is_decided_in_this_method": true, "net_moment_μB_per_formula_unit": 0.0, "dimensions_of_bonding": 3, "is_polar": false, "nearest_neighbours_Å": {"Fe–C": 1.96, "Fe–Al": 2.46, "Y–C": 2.76}, "neighbours": {"Y": "2 C at 2.76 Å (180° apart) and 8 Al at 3.06 Å", "Fe": "2 C at 1.96 Å (180° apart), 4 Al at 2.46 Å and 4 Fe at 2.77 Å", "Al": "4 Fe at 2.46 Å, 1 Al at 2.56 Å and 4 Y at 3.06 Å [1 more Al at 2.96 Å]", "C": "4 Fe at 1.96 Å and 2 Y at 2.76 Å [CFe₄Y₂ octahedron]"}, "shortest_distances_of_other_pairs_Å": {"Y–Fe": 3.39, "Y–Y": 3.92}, "lowest_mixture_of_other_formulas": [{"formula": "Fe2Al", "space_group": "P-3m1", "share_of_atoms": 0.5, "formation_energy_eV_per_atom": -0.227, "structure_is_from": "Alexandria"}, {"formula": "Y2Al2C3", "space_group": "R-3m", "share_of_atoms": 0.259, "formation_energy_eV_per_atom": -0.486, "structure_is_from": "our own calculations"}, {"formula": "Y3AlC3", "space_group": "Pmma", "share_of_atoms": 0.13, "formation_energy_eV_per_atom": -0.519, "structure_is_from": "the Materials Project"}, {"formula": "YAl2", "space_group": "Fd-3m", "share_of_atoms": 0.111, "formation_energy_eV_per_atom": -0.581, "structure_is_from": "the Materials Project"}], "energy_above_that_mixture_meV_per_atom": 141}, "structure": {"cell": {"a": 3.924, "c": 5.519}, "sites": [["Y", "1a", 0, 0, 0], ["Fe", "2e", 0, 0.5, 0.5], ["Al", "2h", 0.5, 0.5, 0.2316], ["C", "1b", 0, 0, 0.5]], "relaxed_in": "r²SCAN", "before_relaxation": {"source": "a calculated one from the Alexandria database", "space_group": "P4/mmm", "cell": {"a": 3.86, "c": 5.563}, "sites": [["Y", "1a", 0, 0, 0], ["Fe", "2e", 0, 0.5, 0.5], ["Al", "2h", 0.5, 0.5, 0.2349], ["C", "1b", 0, 0, 0.5]]}}, "notes_on_the_results": {"notes": ["The formation energy is relative to hcp Y (ferromagnetic in r²SCAN, unlike the real metal; the moments lower that metal by about 40 meV per Y atom), ferromagnetic bcc Fe, fcc Al and graphite.", "In its magnetic order, a distortion strains the crystal by up to 0.4%, which is averaged out in the structure that is given."]}, "run_times": {"relaxation_and_ground_state": ["The learned potential PET-OMat, first guess at the structure, which DFT may not use (6 atoms): 8 s on 4 vCPUs (AMD EPYC).", "r²SCAN single point, 16 runs: from 7 s (6 atoms, 100 k-points, spin-polarised) to 25 s (12 atoms, 256 k-points, spin-polarised, light settings) on 4 vCPUs (AMD EPYC), summing to 4.0 min.", "r²SCAN single point, 7 runs (spin-polarised): from 8 s (12 atoms, 250 k-points, light settings) to 28 s (24 atoms, 5×5×5 k-mesh, light settings) on 16 vCPUs (AMD EPYC), summing to 1.8 min.", "r²SCAN relaxation, 4 runs (spin-polarised): from 10 s (6 atoms, 490 k-points, 6 steps) to 20 s (12 atoms, 250 k-points, 5 steps) on 16 vCPUs (AMD EPYC), summing to 54 s.", "r²SCAN relaxation (6 atoms, 490 k-points, 6 steps): 10 s on 4 vCPUs (AMD EPYC).", "r²SCAN single point with band energies (12 atoms, 600 k-points, bands at 195 k-points, spin-polarised): 26 s on 16 vCPUs (AMD EPYC).", "Together these used 68 vCPU-minutes."]}}